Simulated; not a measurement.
{"formula": "Tl3Cu3Ta2S8", "space_group": "C2", "property": "point defect", "of": {"defect": "Cu on Tl's site", "site": ["Tl", "2a", 0, 0, 0]}, "method": {"name": "HSE06 supercell at one k-point, with the atoms held where r²SCAN+rVV10 left them after a search in PBEsol, and corrected for its size", "program": "VASP 6.6.1, with our DFT code for the band gap and the permittivities, and pydefect 0.10.1 for the correction"}, "notes": ["Charges from +2 to −2 were calculated, in a supercell of 64 atoms whose images lie 11.7 Å apart. There, at one mean-value k-point, away from Γ, VASP relaxed 18 defect structures with PBEsol, and then, with r²SCAN+rVV10, the best at each charge that the defect held. A relaxation stops, often at its first step in the second functional, once it is predicted to gain under 4 meV more in the first or 8 meV in the second, and that gain is counted. One that runs out of steps may have up to 50 meV left. The size correction (after Kumagai and Oba) uses a static permittivity of 13.4 to 18.8 by axis. Of two sites it is on the one that is lowest at a charge of 0, by 0.07 eV in PBEsol. Its other charges were started only there, and on another site its levels may differ.", "Where Cu has a partly filled d or f shell, its levels are less sure, since its structures and spins come from semilocal functionals, and a hybrid too can misplace such a shell.", "An electron that might trap itself beside it wasn't sought. Only the nearest neighbours are listed, so longer bonds may be left out.", "In such a compound of Tl, HSE06's gap may be too wide as well as too narrow, and the levels' depths err with it.", "The remaining notes are on the crystal's structure and ground state.", "r²SCAN+rVV10 puts Cu's and Ag's filled d levels too high, so such a compound's gap is typically 0.6 to 1.1 eV too narrow, and can close.", "With spin–orbit coupling a gap in r²SCAN+rVV10 is usually too narrow, so it needn't be nearer the real one than the gap without."], "values": {"host_band_gap_eV": 2.62, "stable_charges": [0], "transition_levels": []}, "structure": {"cell": {"a": 19.234, "b": 5.514, "c": 7.237, "beta": 96.31}, "sites": [["Tl", "2a", 0, 0, 0], ["Tl", "4c", 0.1785, 0.5091, 0.2071], ["Cu", "2b", 0, 0.747, 0.5], ["Cu", "4c", 0.1263, 0.2452, 0.6808], ["Ta", "4c", 0.1317, 0.7449, 0.6911], ["S", "4c", 0.0383, 0.5094, 0.7564], ["S", "4c", 0.0945, 0.9798, 0.436], ["S", "4c", 0.1663, 1.0016, 0.9319], ["S", "4c", 0.2191, 0.4918, 0.6293]], "relaxed_in": "r²SCAN+rVV10", "starting_structure": "a calculated one from the Materials Project"}, "ground_state": {"method": "r²SCAN+rVV10", "program": "our DFT code", "energy_above_hull_meV_per_atom": 0, "magnetic_order": "none"}, "notes_on_the_results": {"notes": ["VASP then ran HSE06 on three of the defect's structures and on the perfect cell, with the atoms held. Those are the states that were stable in r²SCAN or might become so, with any other spin that lay lowest in PBEsol but that neither of the two could hold, and the hybrid hasn't tested any other charge. The valence-band top is the perfect cell's highest level, moved by r²SCAN's step from its k-point to the true top, and the gap of 2.6 eV is HSE06's by our DFT code. These values leave out spin–orbit coupling, which narrows the ground state's gap by 0.22 eV.", "The defect is neutral at every Fermi level, with no level found in the gap. No positive state was found to be stable in the gap. No negative state was found to be stable in the gap (though the crossing (0/−1) lies only 0.10 eV inside the conduction band).", "Counting from the valence-band top, the study from r²SCAN+rVV10's energies, in the same gap, has no level in the gap.", "At a charge of 0, it has 3 S at 2.28 Å, 2 Ta at 2.77 to 3.86 Å and 2 Cu at 3.71 to 3.76 Å, where Tl had 8 S at 3.29 to 3.47 Å, 4 Cu at 3.78 to 3.88 Å and 2 Ta at 3.83 Å (of which 2 Cu are now 3.99 to 5.07 Å away and 5 S are now 3.79 to 5.15 Å away), and lies 1.8 Å off the site, and one S atom has moved 1.0 Å towards the defect's site."], "on_the_method": {"known_error": "This sort of defect wasn't checked systematically, but donors' levels deeper than 0.1 eV were 0.3 eV from measured ones on average, and anion vacancies' 0.5 eV."}}, "run_times": {"this_property": ["Our DFT code, r²SCAN single point (16 atoms, 30 k-points): 19 s on 4 vCPUs (AMD EPYC).", "Our DFT code, r²SCAN single point (16 atoms, 135 k-points): 12 s on 16 vCPUs (AMD EPYC).", "Our DFT code, r²SCAN single point with band energies, 2 runs (16 atoms, 30 k-points): 11 s (bands at 27 k-points) and 27 s (bands at 79 k-points) on 16 vCPUs (AMD EPYC).", "Our DFT code, HSE06 single point with band energies (16 atoms, 30 k-points, bands at 2 k-points): 3.1 min on 16 vCPUs (Intel Xeon).", "Our DFT code, r²SCAN single point with band energies (16 atoms, 48 k-points, bands at 4 k-points): 36 s on 4 vCPUs (Intel Xeon).", "Our DFT code, r²SCAN DFPT Γ-point phonons, permittivity and Born charges with their ground state (16 atoms, 48 k-points, further k-points of its own for the field's response): 2.4 min on 16 vCPUs (Intel Xeon).", "Our DFT code, r²SCAN DFPT Γ-point phonons with their ground state (16 atoms, 162 k-points): 4.1 min on 16 vCPUs (Intel Xeon).", "pydefect, finite-size charge corrections, 17 runs: 2 to 4 s each on 4 vCPUs, summing to 50 s.", "Its runs, timed or not, include those on the perfect crystal, and the semilocal search for the defect's structures."]}}